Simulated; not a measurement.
{"formula": "HoAuO3", "space_group": "P2_1/m", "property": "relaxed structure and formation energy", "method": {"name": "r²SCAN", "program": "our DFT code", "known_error": "On compounds of trivalent lanthanides with 4f in the core in our tests, it missed measured volumes by 1.5% and five formation enthalpies by 0.1 eV per atom on average. Its competing phases and elements may have used any of our builds. Put on one zero, their energies agreed within 0.13 meV per atom in nine of ten, but about one magnetic run in fifty ended in another state."}, "notes": ["A learned potential took the relaxation's first steps, and DFT finished it. No distortion of lower symmetry was looked for, except any that an order of spins or orbitals brings, so the crystal may be unstable against one.", "The values with spin–orbit coupling rest on a further run, with no atom moved. All the others leave it out.", "The hull is built from a list of measured and predicted phases of these elements, in the same method. Most of those were relaxed by a learned potential and then loosely by DFT, which in a few left the potential's cell as it was.", "A label such as O1 counts that element's sites, in the structure's order.", "The formation energy is relative to hcp Ho (taken without spin, though weak 5d moments would lower that metal by about 20 meV per atom in r²SCAN with 4f frozen), fcc Au and O₂ molecules.", "Ho is calculated as trivalent, with its 4f electrons held in the core, so their moment and levels are left out. Its PAW file is pslibrary's, regenerated with an added f projector that was set by agreement with VASP.", "Holding 4f in the core leaves false steps in formation energy from one lanthanide to the next. In our tests against measurement, and relative to La₂O₃, the sesquioxides in plain r²SCAN are bound too weakly by 0.4 eV for each Pr, 0.25 for Nd and 0.1 for Sm, and too strongly by up to 0.1 for Tb to Er and 0.2 for Tm. Gd's and Lu's, with 4f in the valence, are 0.15 and 0.2 too weak on that scale. The steps are smaller in alloys. The energy above the hull mostly cancels these steps. A frozen 4f shell overstates the lanthanides' contraction. In our r²SCAN tests against measured cells, insulators' volumes were typically 2% too large with Pr or Nd and 1 to 2% too small with Dy to Tm, against 0.5% too large with Y, La or Lu.", "In our tests on compounds of Rh, Ir, Pd, Pt or Au with oxygen or a halogen, the gap in r²SCAN was typically 30 to 50% narrower than HSE06's, which may itself be too wide.", "Its values with spin–orbit coupling are our DFT code's without it, plus the changes that VASP finds in r²SCAN, since our DFT code can't add it with our PAW files that hold 4f electrons in the core."], "values": {"formation_energy_eV_per_atom": -2.113, "energy_above_hull_meV_per_atom": 0, "band_gap_eV": 1.4, "gap_is_direct": false, "least_direct_gap_eV": 1.5, "density_g_per_cm3": 10.85, "volume_Å3_per_atom": 12.55, "magnetic_order_without_4f_moments": "none", "formation_energy_with_spin_orbit_eV_per_atom": -2.116, "band_gap_with_spin_orbit_eV": 1.46, "least_direct_gap_with_spin_orbit_eV": 1.56, "dimensions_of_bonding": 3, "is_polar": false, "nearest_neighbours_Å": {"Au–O": 1.99, "Ho–O": 2.29}, "neighbours": {"Ho": "8 O at 2.29 to 2.64 Å and 4 Au (2 at 3.33 and 2 at 3.36 Å)", "Au": "4 O (2 at 1.99 and 2 at 2.02 Å) and 4 Ho (2 at 3.33 and 2 at 3.36 Å) [AuO₄ square, angles 83 to 97°]", "O1": "2 Au at 2.02 Å (113° apart) and 2 Ho at 2.39 and 2.64 Å", "O2": "1 Au at 1.99 Å and 3 Ho (1 at 2.29, 1 at 2.30 and 1 at 2.37 Å)"}, "shortest_distances_of_other_pairs_Å": {"Au–Au": 3.37, "Ho–Ho": 3.39}, "lowest_mixture_of_other_formulas": [{"formula": "Ho3AuO6", "space_group": "P-1", "share_of_atoms": 0.667, "formation_energy_eV_per_atom": -3.06, "structure_is_by_analogy": true}, {"formula": "Au2O3", "space_group": "Fdd2", "share_of_atoms": 0.333, "formation_energy_eV_per_atom": -0.144, "structure_is_from": "the Materials Project"}], "energy_above_that_mixture_meV_per_atom": -26}, "structure": {"cell": {"a": 3.388, "b": 6.746, "c": 5.49, "beta": 90.62}, "sites": [["Ho", "2e", 0.2642, 0.25, 0.505], ["Au", "2a", 0, 0, 0], ["O", "2e", 0.8144, 0.25, 0.1673], ["O", "4f", 0.2462, 0.5565, 0.324]], "relaxed_in": "r²SCAN", "before_relaxation": {"source": "a calculated one from the Alexandria database", "space_group": "P2_1/m", "cell": {"a": 3.451, "b": 6.815, "c": 5.615, "beta": 92.74}, "sites": [["Ho", "2e", 0.2569, 0.25, 0.5084], ["Au", "2a", 0, 0, 0], ["O", "2e", 0.8182, 0.25, 0.1648], ["O", "4f", 0.2411, 0.5564, 0.3288]]}}, "notes_on_the_results": {"notes": ["Through its 8 O, Ho shares faces with 2 Ho, edges with 4 Ho and 2 Au, and corners with 6 Au. Through its 4 O, Au shares edges with 2 Ho, and corners with 6 Ho and 2 Au (Au–O–Au 113°).", "An estimate puts this formula's other structure higher. It rests on a stored DFT result in VASP's r²SCAN, shifted by a fit to the scale of our DFT code's r²SCAN. Only the shift depends on a structure that a learned potential relaxed. The nearest is in space group Pbcm, and is estimated to lie about 5 meV per atom higher.", "The relaxed crystal is itself among the listed phases, one from Alexandria.", "No moments survive from a start with parallel spins.", "The band gap is indirect, from the zone-boundary point k = (0, 0, 0.5) to a point near k = (0.21, 0, −0.5). The least direct gap lies at a point near k = (0.14, 0, 0.45). Here k is in the reciprocal axes of the conventional cell.", "In VASP's r²SCAN, the gap with spin–orbit coupling is 1.44 eV, against 1.38 eV without it."]}, "run_times": {"relaxation_and_ground_state": ["The learned potential PET-OMat, first guess at the structure, which DFT may not use (10 atoms): 11 s on 4 vCPUs (AMD EPYC).", "Our DFT code, r²SCAN single point, 2 runs (10 atoms): 15 s (72 k-points, spin-polarised) and 23 s (320 k-points) on 4 vCPUs (Intel Xeon).", "Our DFT code, r²SCAN relaxation (10 atoms, 72 k-points, 7 steps): 25 s on 4 vCPUs (Intel Xeon).", "Our DFT code, r²SCAN single point with band energies, 3 runs (10 atoms, 84 k-points): from 14 s (bands at 25 k-points) to 34 s (bands at 128 k-points) on 4 vCPUs (Intel Xeon), summing to 64 s."]}}